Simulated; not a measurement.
{"formula": "Ga4Cr2O9", "space_group": "P-3c1", "property": "lattice thermal conductivity", "of": {"temperature_K": 300}, "method": {"name": "the phonons' Boltzmann equation with three-phonon, four-phonon and isotope scattering but none by spins, and wave-like tunnelling between branches, on forces from r²SCAN+U", "program": "The DFT code, phono3py 4.13 and FourPhonon 1.3, with our own scripts for the force constants", "known_error": "In our test of r²SCAN near 300 K on 44 crystals that are bonded in three dimensions, it lay typically 13% above single crystals' measured values and 50% above polycrystals', and one in ten was off by a factor of 2. None of those was a metal or a magnet, or held hydrogen."}, "notes": ["The conductivity is a mean over directions, for the perfect lattice as it is at 0 K, whether or not that survives to this temperature.", "The force constants were fitted to the forces in 24 randomly displaced supercells, with Born charges found by perturbation theory with PBEsol+U, on the crystal as relaxed in that, with a U of 2.8 eV on Cr.", "The strongest bonds set the cubic forces' share, which says little of a loosely held atom.", "The carriers' medians are weighted by the heat that each mode carries, and that of the free path needn't be the product of the other two. These medians follow whichever modes still carry the heat, so more scattering can raise them.", "Branches are counted from the lowest at each wavevector.", "The phonons' mesh has 147 wavevectors, and a listed mode's share of the heat is that of all its equivalent wavevectors together. The modes nearest Γ also stand for the longer waves that the mesh misses, so their shares, and those of the lowest frequencies, depend on the mesh.", "Tunnelling between branches is in the conductivity, and is left out of the shares of the heat and of the medians.", "The crystal is taken as perfectly ordered, and any mixing of its elements on one kind of site, as in a solid solution, would usually lower the conductivity, and greatly if their masses differ widely.", "An element's sites are numbered in the order in which the structure lists them.", "The heat capacity and the diffusivity too are the vibrations' alone.", "Wavevectors q are in the reciprocal axes of the conventional cell.", "The remaining notes are on the crystal's structure and ground state.", "In our tests on oxides, the gap in r²SCAN with a U missed measured ones by 0.5 eV on average, and was about as often too wide as too narrow.", "r²SCAN+U can choose the wrong magnetic order, or give one to a crystal that really has none."], "values": {"conductivity_W_per_m_K": 14, "conductivity_by_axis_W_per_m_K": {"a": 14, "b": 14, "c": 15}, "isotopically_pure_conductivity_W_per_m_K": 14, "conductivity_in_100_nm_grains_W_per_m_K": 7.2, "conductivity_by_axis_within_one_100_nm_grain_W_per_m_K": {"a": 7.5, "b": 7.5, "c": 6.6}, "frequency_below_which_heat_is_carried_in_100_nm_grains_cm-1": {"50%": 104, "90%": 233}, "percent_of_heat_by_the_lowest_three_branches_in_100_nm_grains": 50, "lattice_thermal_diffusivity_mm2_per_s": 4.5, "isochoric_heat_capacity_MJ_per_m3_K": 3.12, "heat_carriers": {"median_free_path_nm": 95, "median_speed_km_per_s": 4.1, "median_lifetime_ps": 20, "percent_of_heat_capacity_that_carries_half_the_heat": 0.45}, "frequency_below_which_heat_is_carried_cm-1": {"50%": 87, "90%": 178}, "percent_of_heat_by_frequency_cm-1": {"0 to 50": 13, "50 to 75": 29, "75 to 100": 23, "100 to 125": 17, "125 to 150": 5, "150 to 175": 3, "175 to 200": 3, "200 to 225": 2, "225 to 250": 2, "over 250": 4}, "percent_of_heat_by_branch": {"1": 16, "2": 25, "3": 26, "4": 7, "5": 8, "6": 3, "7 to 90": 16}, "modes_that_carry_the_most_heat": [{"branch": 3, "at": "q = (1/7, 0, 0)", "equivalent_wavevectors": 6, "frequency_cm-1": 89, "speed_km_per_s": 7.7, "lifetime_ps": 21, "percent_of_heat": 10.9}, {"branch": 3, "at": "q = (0, 0, 1/3)", "equivalent_wavevectors": 2, "frequency_cm-1": 63, "speed_km_per_s": 7.5, "lifetime_ps": 82, "percent_of_heat": 10.8}, {"branch": 2, "at": "q = (1/7, 0, 0)", "equivalent_wavevectors": 6, "frequency_cm-1": 48, "speed_km_per_s": 4.3, "lifetime_ps": 45, "percent_of_heat": 7.2}, {"branch": 1, "at": "q = (0, 1/7, 1/3)", "equivalent_wavevectors": 6, "frequency_cm-1": 60, "speed_km_per_s": 4.0, "lifetime_ps": 56, "percent_of_heat": 6.4}, {"branch": 5, "at": "q = (1/7, 0, 1/3)", "equivalent_wavevectors": 6, "frequency_cm-1": 109, "speed_km_per_s": 7.5, "lifetime_ps": 12, "percent_of_heat": 4.5}, {"branch": 2, "at": "q = (0, 1/7, 1/3)", "equivalent_wavevectors": 6, "frequency_cm-1": 62, "speed_km_per_s": 4.3, "lifetime_ps": 34, "percent_of_heat": 4.4}, {"branch": 2, "at": "q = (1/7, 0, 1/3)", "equivalent_wavevectors": 6, "frequency_cm-1": 58, "speed_km_per_s": 4.1, "lifetime_ps": 37, "percent_of_heat": 4.4}, {"branch": 1, "at": "q = (1/7, 0, 0)", "equivalent_wavevectors": 6, "frequency_cm-1": 46, "speed_km_per_s": 4.1, "lifetime_ps": 20, "percent_of_heat": 2.9}], "heat_capacity_weighted_anharmonic_linewidth_percent_of_frequency": 1.4, "cubic_forces_at_classical_thermal_displacements_percent_of_harmonic": 13, "four_phonon_percent_of_heat_carrying_phonons_scattering": 5, "tunnelling_percent_of_conductivity": 4}, "structure": {"cell": {"a": 4.99, "c": 13.472}, "sites": [["Ga", "4d", "1/3", "2/3", 0.0229], ["Ga", "4d", "1/3", "2/3", 0.3151], ["Cr", "4c", 0, 0, 0.1506], ["O", "6f", 0.3066, 0, 0.25], ["O", "12g", 0.03, 0.3633, 0.9168]], "relaxed_in": "r²SCAN+U (U = 1 eV on Cr)", "starting_structure": "a calculated one from the Alexandria database"}, "ground_state": {"method": "r²SCAN+U", "program": "dft", "energy_above_hull_meV_per_atom": 23, "magnetic_order": "antiferromagnetic"}, "notes_on_the_results": {"notes": ["The forces are those of the antiferromagnetic state that was calculated, at 0 K. Its spins then have less symmetry than the crystal, so the fit averages the force constants over their domains, and misses the harmonic forces by 0.5%. Heat that the spins carry is left out, and so is their scattering of phonons. That scattering would lower the lattice's part, above all where the spins are disordered. In our test at 300 K, MnF₂, MnO and MnTe, and NiO and Fe₂O₃ with a U, came out at 0.7 to 1.4 times their measured conductivities, but Cr₂O₃ at 3.4 times.", "The conductivity would be 6% higher without four-phonon scattering, and unchanged in the relaxation-time approximation.", "Our own correction for the longest sound waves, which phono3py's mesh samples poorly, gives 22% of the conductivity.", "The grains' walls are taken to scatter every phonon. The conductivity in grains includes 0.62 W/(m K) of tunnelling, which was calculated again with the walls' scattering added to the modes' widths. The values by axis within one grain include tunnelling.", "Tunnelling isn't calculated again for the mean values without four-phonon scattering and with one isotope of each element, but is held at 0.62 W/(m K).", "By the fitted force constants, the lowest optical mode at Γ is 94 cm⁻¹, moving the atoms mostly perpendicular to c, with 56% of its kinetic energy on Ga (52% on Ga2), 23% on O (14% on O1) and 21% on Cr; and the lowest mode of the waves that double the cell, at A, is 52 cm⁻¹, moving the atoms mostly perpendicular to c, with 55% of its kinetic energy on Ga (29% on Ga2 and 26% on Ga1), 26% on O (17% on O2) and 19% on Cr. A mode can be low because its atoms are heavy, so these shares needn't show which atom is held most loosely.", "A separate calculation of its harmonic spectrum, by frozen waves, found no imaginary mode at its own wavevectors."]}, "run_times": {"this_property": ["Drawing of randomly displaced supercells: 4 s on 4 vCPUs (AMD EPYC).", "r²SCAN+U single point, 28 runs (spin-polarised): from 38 s (180 atoms, 2 k-points) to 3.8 min (300 atoms, 4 k-points) on 16 vCPUs (AMD EPYC), summing to 47 min.", "PBEsol+U single point, 2 runs (60 atoms, spin-polarised): 14 s (24 k-points) and 33 s (60 k-points) on 16 vCPUs (AMD EPYC).", "PBEsol+U relaxation (60 atoms, 24 k-points, spin-polarised, 5 steps): 25 s on 16 vCPUs (AMD EPYC).", "PBEsol+U single point with band energies, 3 runs (60 atoms, 60 k-points, spin-polarised): from 39 s (bands at 21 k-points) to 86 s (bands at 60 k-points) on 16 vCPUs (AMD EPYC), summing to 3.4 min.", "PBEsol+U DFPT permittivity and Born charges with their ground state (60 atoms, 24 k-points, further k-points of its own for the field's response, spin-polarised): 2.1 min on 16 vCPUs (AMD EPYC).", "phono3py and FourPhonon, phonon Boltzmann transport with three-phonon scattering and randomly sampled four-phonon processes, after a fit of force constants to given forces (30 atoms, 147 three-phonon q-points): 3.9 min on 16 vCPUs (AMD EPYC).", "Together these used 15 vCPU-hours."]}}